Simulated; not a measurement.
{"formula": "In8Se", "space_group": "I4/mmm", "property": "relaxed structure and formation energy", "method": {"name": "r²SCAN", "program": "dft", "known_error": "On alloys and other crystals with few anions or none in our tests, it missed measured formation enthalpies by 0.05 eV per atom and volumes by 1.5% on average. Its competing phases and elements may have used any of our builds. Put on one zero, their energies agreed within 0.13 meV per atom in nine of ten, but about one magnetic run in fifty ended in another state."}, "notes": ["The hull is built from a list of measured and predicted phases of these elements, in the same method. Most of those were relaxed by a learned potential and then loosely by DFT, which in a few left the potential's cell as it was.", "The states at the Fermi level are averaged over about 0.1 eV.", "A label such as In1 counts that element's sites, in the structure's order.", "Our list of phases has no other structure of this formula, so none was compared."], "caution": "Some of these results are doubtful; see the notes after them.", "structure": {"cell": {"a": 11.672, "c": 3.499}, "sites": [["In", "8h", 0.3472, 0.3472, 0], ["In", "8i", 0.3342, 0, 0], ["Se", "2a", 0, 0, 0]], "relaxed_in": "r²SCAN", "before_relaxation": {"source": "a calculated one from the Alexandria database", "space_group": "I4/mmm", "cell": {"a": 11.252, "c": 3.857}, "sites": [["In", "8h", 0.3422, 0.3422, 0], ["In", "8i", 0.3365, 0, 0], ["Se", "2a", 0, 0, 0]]}}, "values": {"formation_energy_eV_per_atom": -0.053, "energy_above_hull_meV_per_atom": 114, "cohesive_energy_eV_per_atom": 2.47, "band_gap_eV": 0.0, "states_at_fermi_level_per_eV_per_atom": 0.45, "unenhanced_sommerfeld_coefficient_mJ_per_K2_per_mol_of_atoms": 1.05, "density_g_per_cm3": 6.95, "volume_Å3_per_atom": 26.49, "magnetic_order": "none", "dimensions_of_bonding": 3, "is_polar": false, "nearest_neighbours_Å": {"In–Se": 3.07, "In–In": 3.25}, "neighbours": {"In1": "2 Se at 3.07 Å and 10 In at 3.28 to 3.66 Å", "In2": "10 In (4 at 3.25, 4 at 3.28 and 2 at 3.50 Å)", "Se": "8 In at 3.07 Å [SeIn₈ cube]"}, "lowest_mixture_of_other_formulas": [{"formula": "In", "space_group": "Cmce", "share_of_atoms": 0.778, "formation_energy_eV_per_atom": -0.019, "lies_below_the_elements_reference": true, "structure_is_by_analogy": true}, {"formula": "InSe", "space_group": "P6_3/mmc", "share_of_atoms": 0.222, "formation_energy_eV_per_atom": -0.682, "structure_is_from": "the Materials Project"}], "energy_above_that_mixture_meV_per_atom": 114}, "notes_on_the_results": {"notes": ["DFT reaches this structure both by itself and after a learned potential has taken the relaxation's first steps. No distortion of lower symmetry was looked for, except any that an order of spins or orbitals brings, so the crystal may be unstable against one.", "In a separate calculation of its elastic constants at 0 K, a strain lowered the structure's energy, so it came out mechanically unstable. These values are for it undistorted.", "The formation energy is relative to tetragonal In and trigonal Se.", "No lower state came from starting with parallel or opposed spins."]}, "run_times": {"relaxation_and_ground_state": ["The learned potential PET-MAD, first guess at the structure, which DFT may not use (9 atoms): 15 s on 4 vCPUs (AMD EPYC).", "r²SCAN single point, 10 runs (9 atoms): from 10 s (135 k-points, light settings) to 28 s (135 k-points, spin-polarised, light settings) on 4 vCPUs (AMD EPYC), summing to 2.4 min.", "r²SCAN single point, 3 runs (18 atoms, spin-polarised, light settings): from 10 s (80 k-points) to 19 s (96 k-points) on 16 vCPUs (AMD EPYC), summing to 40 s.", "r²SCAN relaxation (9 atoms, 192 k-points, 7 steps): 11 s on 16 vCPUs (AMD EPYC).", "r²SCAN relaxation, 2 runs (9 atoms, 81 k-points, 6 steps): 16 to 19 s each on 4 vCPUs (AMD EPYC).", "r²SCAN single point with band energies (9 atoms, 192 k-points, bands at 130 k-points): 27 s on 16 vCPUs (AMD EPYC).", "Together these used 34 vCPU-minutes."]}}